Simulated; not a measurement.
{"formula": "Sr2Pb(OH)8", "space_group": "P2_1/c", "property": "relaxed structure and formation energy", "method": {"name": "r²SCAN", "program": "our DFT code", "known_error": "On oxides and halides in our tests, it missed measured formation enthalpies by 0.07 eV per atom and volumes by 1% on average. Its competing phases and elements may have used any of our builds. Put on one zero, their energies agreed within 0.13 meV per atom in nine of ten, but about one magnetic run in fifty ended in another state."}, "notes": ["A learned potential took the relaxation's first steps, and DFT finished it. No distortion of lower symmetry was looked for, except any that an order of spins or orbitals brings, so the crystal may be unstable against one.", "The values with spin–orbit coupling rest on a further run, with no atom moved. All the others leave it out. In our tests on six compounds, our DFT code and VASP differed by 0.01 eV per atom on average in the coupling's effect on the formation energy.", "The hull is built from a list of measured and predicted phases of these elements, in the same method. Most of those were relaxed by a learned potential and then loosely by DFT, which in a few left the potential's cell as it was.", "Without spin–orbit coupling, which lowers free atoms of Tl, Pb, Bi and Po, the cohesive energy is too high.", "The formation energy leaves out zero-point energy, which matters with so much hydrogen.", "A label such as O1 counts that element's sites, in the structure's order.", "The formation energy is relative to fcc Sr (ferromagnetic in r²SCAN, unlike the real metal; the moments lower that metal by about 8 meV per Sr atom), fcc Pb, O₂ molecules and H₂ molecules.", "Our list of phases has no other structure of this formula, so none was compared.", "The gap in r²SCAN is typically 20 to 30% too narrow, by our tests."], "structure": {"cell": {"a": 6.054, "b": 11.172, "c": 6.165, "beta": 112.5}, "sites": [["Sr", "4e", 0.2785, 0.1303, 0.6039], ["Pb", "2a", 0, 0, 0], ["O", "4e", 0.024, 0.1791, 0.8635], ["O", "4e", 0.1199, 0.5617, 0.2319], ["O", "4e", 0.3652, 0.0297, 0.2487], ["O", "4e", 0.4407, 0.7245, 0.4699], ["H", "4e", 0.1361, 0.7046, 0.7388], ["H", "4e", 0.2396, 0.6242, 0.3181], ["H", "4e", 0.3601, 0.7427, 0.0647], ["H", "4e", 0.4295, 0.0871, 0.17]], "relaxed_in": "r²SCAN", "before_relaxation": {"source": "a guess, made by putting other elements into another crystal's structure, and relaxing or resizing it with learned potentials", "space_group": "P2_1/c", "cell": {"a": 6.08, "b": 11.239, "c": 6.168, "beta": 112.72}, "sites": [["Sr", "4e", 0.2743, 0.1322, 0.6034], ["Pb", "2a", 0, 0, 0], ["O", "4e", 0.0203, 0.1794, 0.8617], ["O", "4e", 0.1216, 0.5598, 0.2325], ["O", "4e", 0.3644, 0.0304, 0.2499], ["O", "4e", 0.4457, 0.722, 0.4672], ["H", "4e", 0.1413, 0.7043, 0.7355], ["H", "4e", 0.2421, 0.6213, 0.3189], ["H", "4e", 0.3683, 0.7444, 0.0633], ["H", "4e", 0.4252, 0.0866, 0.1664]]}}, "values": {"formation_energy_eV_per_atom": -1.554, "energy_above_hull_meV_per_atom": 0, "cohesive_energy_eV_per_atom": 4.07, "band_gap_eV": 3.11, "gap_is_direct": true, "least_direct_gap_eV": 3.11, "density_g_per_cm3": 4.47, "volume_Å3_per_atom": 10.14, "magnetic_order": "none", "formation_energy_with_spin_orbit_eV_per_atom": -1.541, "band_gap_with_spin_orbit_eV": 3.13, "least_direct_gap_with_spin_orbit_eV": 3.13, "dimensions_of_bonding": 3, "is_polar": false, "nearest_neighbours_Å": {"O–H": 0.96, "Pb–O": 2.16, "Sr–O": 2.51}, "neighbours": {"Sr": "8 O at 2.51 to 2.74 Å [distorted SrO₈ triangular dodecahedron]", "Pb": "6 O (2 at 2.16, 2 at 2.18 and 2 at 2.20 Å) [PbO₆ octahedron, angles 85 to 95°]", "O1, O2 and O3": "1 H at 0.97 to 1.00 Å, 1 Pb at 2.16 to 2.20 Å and 2 Sr at 2.59 to 2.71 Å", "O4": "1 H at 0.96 Å and 2 Sr at 2.51 and 2.74 Å (Sr–O–Sr 102°)", "H1 and H4": "1 O at 0.97 Å, facing 1 O at 2.01 to 2.06 Å (O–H···O 171 to 173°)", "H2": "1 O at 1.00 Å, facing 1 O at 1.66 Å (O–H···O 178°)", "H3": "1 O at 0.96 Å, facing 1 O at 2.36 Å (O–H···O 136°)"}, "shortest_distances_of_other_pairs_Å": {"Sr–Pb": 3.74}, "lowest_mixture_of_other_formulas": [{"formula": "SrPb(OH)6", "space_group": "P2_1/c", "share_of_atoms": 0.737, "formation_energy_eV_per_atom": -1.39, "structure_is_by_analogy": true}, {"formula": "Sr(OH)2", "space_group": "Pnma", "share_of_atoms": 0.263, "formation_energy_eV_per_atom": -1.973, "structure_is_from": "the Materials Project"}], "energy_above_that_mixture_meV_per_atom": -11}, "notes_on_the_results": {"notes": ["Through its 8 O, Sr shares edges with 4 Sr and 2 Pb, and corners with 2 Pb. Through its 6 O, Pb shares edges with 4 Sr, and corners with 4 Sr.", "The relaxed crystal is itself among the listed phases, one built by analogy with a form of Sr₂SnO₈H₈.", "No moments survive from a start with parallel spins.", "The band gap is direct, at Γ."]}, "run_times": {"relaxation_and_ground_state": ["The learned potential PET-MAD, first guess at the structure, which DFT may not use (38 atoms): 19 s on 4 vCPUs (Intel Xeon).", "Our DFT code, r²SCAN single point, 2 runs (38 atoms): 7 s (108 k-points) and 13 s (24 k-points, spin-polarised) on 16 vCPUs.", "Our DFT code, r²SCAN single point (38 atoms, 18 k-points): 29 s on 4 vCPUs (Intel Xeon).", "Our DFT code, r²SCAN relaxation (38 atoms, 24 k-points, 7 steps): 10 s on 16 vCPUs (AMD EPYC).", "Our DFT code, r²SCAN single point with band energies (38 atoms, 24 k-points, bands at 86 k-points): 24 s on 16 vCPUs (Intel Xeon).", "Our DFT code, r²SCAN single point with band energies (38 atoms, 24 k-points, bands at 5 k-points): 11 s on 4 vCPUs (AMD EPYC).", "Our DFT code, r²SCAN+SOC single point with band energies (38 atoms, 18 k-points, bands at 11 k-points): 15 s on 16 vCPUs (AMD EPYC).", "Together these used 22 vCPU-minutes."]}}